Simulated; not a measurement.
{"formula": "BaV2O6·H2O", "space_group": "P2_12_12_1", "property": "the elastic constants, and the bulk, shear and Young's moduli", "method": {"name": "small strains, starting from the crystal as relaxed in revPBE+D3", "program": "our DFT code", "run_in": "revPBE+D3", "as_run": ["Our DFT code strained the relaxed crystal, in revPBE+D3."], "by_quantity": ["bulk modulus: revPBE+D3, Hill's mean"], "in_general": "The cell is strained slightly along each independent direction, its atoms are relaxed, and the elastic constants are read from the stresses, in the ground state's own method and magnetic order. The moduli are Hill's means for a dense polycrystal at 0 K. They say how a perfect crystal gives at first, and nothing of when it yields or breaks. Our DFT code, VASP or ABINIT gives the forces and stresses, and our own scripts fit the constants to them. Outside our DFT code they also relax the atoms, and they correct VASP's stress for its cutoff."}, "notes": ["Our DFT code strained the relaxed crystal, in revPBE+D3."], "structure": {"cell": {"a": 7.435, "b": 9.031, "c": 9.791}, "sites": [["Ba", "4a", 0.232, 0.1049, 0.4696], ["V", "4a", 0.0297, 0.7714, 0.6761], ["V", "4a", 0.2171, 0.4971, 0.4893], ["O", "4a", 0.0052, 0.2352, 0.6602], ["O", "4a", 0.0511, 0.5958, 0.5892], ["O", "4a", 0.0987, 0.3804, 0.392], ["O", "4a", 0.095, 0.8568, 0.3426], ["O", "4a", 0.1469, 0.6032, 0.0846], ["O", "4a", 0.1624, 0.3736, 0.8853], ["O", "4a", 0.2128, 0.8753, 0.6687], ["H", "4a", 0.0117, 0.8669, 0.2647], ["H", "4a", 0.1525, 0.7604, 0.3319]], "relaxed_in": "revPBE+D3", "starting_structure": "one from the Crystallography Open Database (Avtamonova et al., Izvestiya Akademii Nauk SSSR, Neorganicheskie Materialy, 1988), to which we added H by geometry"}, "values": {"bulk_modulus_in_GPa": 34, "shear_modulus_in_GPa": 17, "Young's_modulus_in_GPa": 43}, "notes_on_the_results": {"notes": ["Elastic constants in GPa (atoms relaxed under strains of about 1%, x along a and y in the plane of a and b): C₁₁ = 55.8, C₁₂ = 30.7, C₁₃ = 24.8, C₂₂ = 74.4, C₂₃ = 24.1, C₃₃ = 34.4, C₄₄ = 14.5, C₅₅ = 20.1, C₆₆ = 25.6.", "A polycrystal, by Hill's mean: bulk modulus 33.7 GPa, shear modulus 16.6 GPa, Young's modulus 42.7 GPa, Poisson's ratio 0.29."]}, "run_times": {"this_calculation": ["Our DFT code, revPBE+D3 relaxation in a fixed cell for the elastic constants, 7 runs (48 atoms, 36 k-points): from 27 s (3 steps) to 75 s (7 steps) on 16 vCPUs (AMD EPYC), summing to 7.3 min."]}}